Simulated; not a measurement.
{"formula": "Bi4Ge3O12", "space_group": "I-43d", "property": "core-level shift in X-ray photoemission", "of": {"line": "Ge 3d", "reference": "germanium, in space group 227"}, "method": {"name": "r²SCAN without spin–orbit coupling, with a core electron taken out of one atom in a supercell of 38 atoms, and the valence electrons relaxed (ΔSCF). Our own script subtracts the reference crystal's result", "program": "VASP 6.6.1, with our DFT code and pydefect 0.10.1 for a charged supercell's images", "known_error": "In our tests on 16 lines of oxides with a gap, 11 shifts were 0.4 to 1.5 eV above the measured ones, by 1.1 on average, and the others, which were Ti's and those of the narrow-gap Bi₂O₂Se, were up to 0.8 below them."}, "notes": ["The hole leaves the supercell charged. The screening part includes a correction of +0.59 eV for its periodic images, with the electrons' permittivity of 4.2 that our DFT code gives in r²SCAN.", "Where Ge is bonded to oxygen or fluorine, as here, its line is less sure than usual. In our tests on oxides, a second code's shifts differed from VASP's by 0.3 to 0.5 eV.", "Counted from the valence band's top, as the known error's measurements of such crystals are too, a shift tells as much of that top as of the atom's charge. Counted from the Fermi level, as most spectra are, the line would lie higher by up to that top's real distance from the conduction band. The top is r²SCAN's, whose error differs between kinds of state, so a small shift between two crystals with unlike tops may be the functional's.", "The reference is counted from its valence band's top, so the shift is higher than it would be from its Fermi level, by up to its gap. The reference's hole is corrected for its periodic images, and that is subtracted with it.", "A positive shift is a higher binding energy than the reference's. The initial-state part is from the level's depth in the ground state, and the screening part is positive where the hole is screened less well than in the reference. Satellites, vibrations and surfaces are left out.", "The level's depth is from the crystal's own cell, and the screening part from two runs of the supercell with the same settings, with the hole and without. There the hole's atom is a species of its own, and the others may have softer PAW files.", "The reference was calculated at its measured structure.", "The remaining notes are on the crystal's structure and ground state.", "With spin–orbit coupling a gap in r²SCAN is usually too narrow, so it needn't be nearer the real one than the gap without."], "caution": "The crystal's structure or ground state is in some doubt; see the notes after the results.", "values": {"binding_energy_from_the_valence_band_top_eV": 28.51, "binding_energy_shift_eV": -0.85, "initial_state_part_eV": -1.77, "screening_part_eV": 0.92, "counted_from": "the valence band's top", "reference_counted_from": "the valence band's top"}, "structure": {"cell": {"a": 10.543}, "sites": [["Bi", "16c", 0.0865, 0.0865, 0.0865], ["Ge", "12a", 0.375, 0, 0.25], ["O", "48e", 0.0383, 0.1237, 0.6804]], "relaxed_in": "r²SCAN", "starting_structure": "a measured one from the Crystallography Open Database"}, "ground_state": {"method": "r²SCAN", "program": "our DFT code", "energy_above_hull_meV_per_atom": 0, "magnetic_order": "none"}, "notes_on_the_results": {"notes": ["The remaining notes are on the crystal's structure and ground state.", "The ground state's band edges weren't searched for again with spin–orbit coupling, so its gap with that may be too wide.", "Without spin–orbit coupling, a wide gap in r²SCAN of an oxide of Bi is typically within about 10% of the measured edge of absorption."]}, "run_times": {"this_property": ["Our DFT code, r²SCAN DFPT permittivity and Born charges with their ground state (38 atoms, 3×3×3 k-mesh, 3×3×3 k-mesh for the density and further k-points of its own for the field's response): 25 s on 16 vCPUs (AMD EPYC).", "Our DFT code, r²SCAN DFPT permittivity and Born charges with their ground state (2 atoms, 9×9×9 k-mesh, 9×9×9 k-mesh for the density and further k-points of its own for the field's response): 6 s on 4 vCPUs (AMD EPYC).", "pydefect, image-charge correction, 2 runs: 2 to 3 s each on 4 vCPUs (AMD EPYC).", "Its runs, timed or not, include those on its reference."]}}